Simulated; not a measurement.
{"formula": "Sc2CoAuC", "space_group": "P4/mmm", "property": "optical response and colour of a metal", "method": {"name": "r²SCAN", "program": "dft", "known_error": "In our tests on 21 metals, its reflectance near 633 nm missed the measured one by 4 percentage points in the median, but by 19 to 28 in copper, TiN and AuAl₂, and in an earlier test by 38 in VN."}, "notes": ["The spectrum is that of independent particles, without local fields or spin–orbit coupling. The free electrons' damping isn't calculated, but taken as 0.1 eV. The transitions between bands are smeared by 0.1 eV, and their lifetimes, which would smooth peaks and dips, are left out.", "A reflectance is a flat surface's at normal incidence, and the colour is that of its mirror reflection in daylight. They and ε are means over polarisations. The film is free-standing and has that mean ε, and the sunlight is AM1.5G. The sphere is far smaller than the wavelength, and a value for a range is a mean over photon energy. The dip is the lowest clear local minimum from 390 to 750 nm, and its place is only rough.", "r²SCAN puts the filled d bands of Au too high, so any transitions from them begin too low, in a true metal by some tenths of an eV. These are the figures of the magnetic order that is given, and can change much with that order. The plasma energy and colour can be far off if the moments are false.", "The lowest plasmon is taken as the first energy at which ε₁ rises through zero with an ε₂ under 2, or under 5 if that zero is sharp. The strongest peak of energy loss can lie far higher. Over 8 eV ε₁ often grazes zero, so the plasmon can be many eV wide, and another zero could have counted. Its energy hasn't been tested against measurement.", "The remaining notes are on the crystal's structure and ground state.", "r²SCAN can give a metal moments that are too large, or that the real one lacks, and can choose the wrong order."], "structure": {"cell": {"a": 4.606, "c": 3.609}, "sites": [["Sc", "2e", 0, 0.5, 0.5], ["Co", "1a", 0, 0, 0], ["Au", "1c", 0.5, 0.5, 0], ["C", "1b", 0, 0, 0.5]], "relaxed_in": "r²SCAN", "starting_structure": "a calculated one from the Open Quantum Materials Database"}, "values": {"unscreened_plasma_energy_of_free_electrons_eV": 3.31, "polarisation_of_plasmon_and_onset": "none, as they are those of the mean ε", "lowest_plasmon_eV": 13.57, "interband_onset_eV": null, "reflectance_percent": {"450 nm": 47, "550 nm": 43, "633 nm": 41, "650 nm": 41}, "permittivity_at_633_nm": {"ε1": 2.9, "ε2": 12}, "dip_in_reflectance": {"wavelength_nm": 690, "reflectance_percent": 41}, "interband_ε2": {"0.5 eV": 58, "0.75 eV": 38, "1 eV": 25, "1.25 eV": 18, "1.5 eV": 13, "2 eV": 12, "3 eV": 10, "5 eV": 7.6}, "colour_CIELAB": {"L*": 72, "a*": -3, "b*": -4, "C*": 5}, "sunlight_absorbed_by_an_opaque_piece_percent": 48, "daylight_through_a_10_nm_film_percent": 32, "width_of_hyperbolic_range_eV": 0.0, "absorption_of_a_small_sphere_in_water_um2_per_um3": {"400 to 700 nm": 17, "700 to 1350 nm": 8.9}, "mean_interband_ε2_from_800_to_2500_nm": 28}, "ground_state": {"method": "r²SCAN", "program": "dft", "energy_above_hull_meV_per_atom": 0, "magnetic_order": "antiferromagnetic"}, "notes_on_the_results": {"notes": ["The mean ε₁ first rises through zero at 1.66 eV, but with an ε₂ of 12 that is too damped to count as a plasmon. The lowest zero that is sharp, or has little loss, is the plasmon at 13.57 eV.", "Up to 8 eV, the mean ε₂ of the transitions between bands has a local peak of 16 at 2.4 eV. It is already over 1 at 0.3 eV, the lowest energy that is looked at, so no onset is given. A clear window, in which it stays under 1 just above the plasmon, is looked for only where the plasmon lies under 5 eV.", "At 633 nm, by axis, ε is 5.5 + 9.3i across c and −2.3 + 18i along c. Depending on the polarisation, it reflects 35% across c and 54% along c, a contrast of 20 points by the unrounded values.", "Between 0.5 and 5 eV, a small sphere of it in water absorbs with its most prominent peak at 1.57 eV, where its cross-section for each volume is 14 μm² per μm³ and ε is −0.34 + 9.1i for the polarisation that absorbs most. By 5 eV that cross-section has risen further, to 48. The sphere's plasmon needs ε₁ near −3.5 and a small ε₂.", "From 2.33 eV to 3.75 eV, ε₁ is negative for one polarisation and positive for another, and that is the widest of several such stretches. But to count as hyperbolic it has to be larger in size than ε₂ in both, and no such range is 0.05 eV wide. Within that stretch it comes nearest at 2.47 eV, where ε is 5.2 + 15i across c and −5.8 + 18i along c."]}, "run_times": {"this_property": ["r²SCAN single point with independent-particle optics (10 atoms, 576 k-points, 77 empty bands, spin-polarised): 43 min on 4 vCPUs (AMD EPYC)."]}}